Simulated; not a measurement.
{"formula": "ZrMoAl", "space_group": "Imma", "property": "optical response and colour of a metal", "method": {"name": "r²SCAN", "program": "dft", "known_error": "In our tests on 21 metals, its reflectance near 633 nm missed the measured one by 4 percentage points in the median, but by 19 to 28 in copper, TiN and AuAl₂, and in an earlier test by 38 in VN."}, "notes": ["The spectrum is that of independent particles, without local fields or spin–orbit coupling. The free electrons' damping isn't calculated, but taken as 0.1 eV. The transitions between bands are smeared by 0.1 eV, and their lifetimes, which would smooth peaks and dips, are left out.", "A reflectance is a flat surface's at normal incidence, and the colour is that of its mirror reflection in daylight. They and ε are means over polarisations. The film is free-standing and has that mean ε, and the sunlight is AM1.5G. The sphere is far smaller than the wavelength, and a value for a range is a mean over photon energy.", "The lowest plasmon is taken as the first energy at which ε₁ rises through zero with an ε₂ under 2, or under 5 if that zero is sharp. The strongest peak of energy loss can lie far higher. Over 8 eV ε₁ often grazes zero, so the plasmon can be many eV wide, and another zero could have counted. Its energy hasn't been tested against measurement."], "caution": "The crystal's structure or ground state is in some doubt; see the notes after the results.", "structure": {"cell": {"a": 5.252, "b": 5.39, "c": 7.584}, "sites": [["Zr", "4e", 0, 0.25, 0.6184], ["Mo", "4c", 0.25, 0.25, 0.25], ["Al", "4a", 0, 0, 0]], "relaxed_in": "r²SCAN", "starting_structure": "a calculated one from the Alexandria database"}, "values": {"unscreened_plasma_energy_of_free_electrons_eV": 4.25, "least_unscreened_plasma_energy_over_polarisations_eV": 4.03, "polarisation_of_plasmon_and_onset": "none, as they are those of the mean ε", "lowest_plasmon_eV": 18.01, "interband_onset_eV": null, "reflectance_percent": {"450 nm": 56, "550 nm": 58, "633 nm": 60, "650 nm": 61}, "permittivity_at_633_nm": {"ε1": -5.1, "ε2": 23}, "interband_ε2": {"0.5 eV": 58, "0.75 eV": 45, "1 eV": 47, "1.25 eV": 42, "1.5 eV": 34, "2 eV": 23, "3 eV": 15, "5 eV": 7.6}, "plasmonic_quality_−ε1/ε2_at_633_nm": 0.22, "colour_CIELAB": {"L*": 81, "a*": 1, "b*": 2, "C*": 2}, "sunlight_absorbed_by_an_opaque_piece_percent": 37, "daylight_through_a_10_nm_film_percent": 20, "width_of_hyperbolic_range_eV": 0.0, "absorption_of_a_small_sphere_in_water_um2_per_um3": {"400 to 700 nm": 14, "700 to 1350 nm": 3.9}, "mean_interband_ε2_from_800_to_2500_nm": 44}, "ground_state": {"method": "r²SCAN", "program": "dft", "energy_above_hull_meV_per_atom": 28, "magnetic_order": "none"}, "notes_on_the_results": {"notes": ["The free electrons' plasma energy is 4.25 eV (4.3 along a, 4.0 along b and 4.4 along c). The mean ε₁ first rises through zero at 0.85 eV, but with an ε₂ of 48 that is too damped to count as a plasmon. The lowest zero that is sharp, or has little loss, is the plasmon at 18.01 eV.", "The mean ε₂ of the transitions between bands is already over 1 at 0.3 eV, the lowest energy that is looked at, so no onset is given. A clear window, in which it stays under 1 just above the plasmon, is looked for only where the plasmon lies under 5 eV.", "At 633 nm, by axis, ε is −0.23 + 21i along a, −5.3 + 23i along b and −9.8 + 27i along c. Depending on the polarisation, it reflects 54% along a, 61% along b and 66% along c, a contrast of 11 points by the unrounded values.", "The absorption of a small sphere of it in water has no strong, clear peak between 0.5 and 5 eV, but rises to 72 μm² per μm³ by 5 eV. The sphere's plasmon needs ε₁ near −3.5 and a small ε₂.", "From 1.98 eV to 2.56 eV, ε₁ is negative for one polarisation and positive for another, and that is the widest of several such stretches. But to count as hyperbolic it has to be larger in size than ε₂ in both, and no such range is 0.05 eV wide. Within that stretch it comes nearest at 2.34 eV, where ε is 1.5 + 21i along a, −4.3 + 19i along b and −6.6 + 20i along c.", "The remaining notes are on the crystal's structure and ground state.", "Another structure of this formula, one from the Materials Project in space group Amm2, lies 6 meV per atom below the crystal."]}, "run_times": {"this_property": ["r²SCAN single point with independent-particle optics (6 atoms, 8×8×8 k-mesh, 83 bands, k·p interpolation between the k-points): 55 s on 4 vCPUs (AMD EPYC)."]}}